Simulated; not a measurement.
{"formula": "ErMoO4F", "space_group": "P2_1/c", "property": "point defect", "of": {"defect": "Er vacancy"}, "method": {"name": "HSE06 supercell at one k-point, with the atoms held where r²SCAN left them after a search in PBEsol, and corrected for its size", "program": "VASP 6.6.1, with our DFT code for the band gap and the permittivities, and pydefect 0.10.1 for the correction", "known_error": "This sort of defect wasn't checked systematically, but donors' levels deeper than 0.1 eV were 0.3 eV from measured ones on average, and anion vacancies' 0.5 eV; it binds localised holes less deeply than our study in r²SCAN, by up to 2 eV in the widest gaps."}, "notes": ["Charges from +3 to −3 were calculated, in a supercell of 84 atoms whose images lie 9.8 Å apart. There, at one mean-value k-point, away from Γ, VASP relaxed 72 defect structures with PBEsol, and then, with r²SCAN, the best at each charge that the defect held. A relaxation stops, often at its first step in the second functional, once it is predicted to gain under 4 meV more in the first or 8 meV in the second, and that gain is counted. One that runs out of steps may have up to 50 meV left. The size correction (after Kumagai and Oba) uses a static permittivity of 8.9 to 11.6 by axis.", "Only the nearest neighbours are listed, so longer bonds may be left out.", "The remaining notes are on the crystal's structure and ground state.", "Er is calculated as trivalent, with its 4f electrons held in the core, so their moment and levels are left out. Its PAW file is pslibrary's, regenerated with an added f projector that was set by agreement with VASP.", "The gap in r²SCAN is usually too narrow, but the 4f levels that are left out, above all Pr's and Tb's, can really lie inside a wide gap, and make the real one narrower still."], "caution": "Some of these results are doubtful; see the notes after them.", "values": {"host_band_gap_eV": 5.24, "stable_charges": [2, 1, -1, -3], "transition_levels": [{"charges": "+2/+1", "above_valence_band_eV": 0.59, "below_conduction_band_eV": 4.65}, {"charges": "+1/-1", "above_valence_band_eV": 1.87, "below_conduction_band_eV": 3.37}, {"charges": "-1/-3", "above_valence_band_eV": 2.1, "below_conduction_band_eV": 3.14}]}, "structure": {"cell": {"a": 5.161, "b": 12.183, "c": 6.587, "beta": 113.22}, "sites": [["Er", "4e", 0.1388, 0.0506, 0.3006], ["Mo", "4e", 0.4221, 0.1437, 0.871], ["O", "4e", 0.1905, 0.0651, 0.9625], ["O", "4e", 0.2602, 0.6536, 0.4039], ["O", "4e", 0.3081, 0.2219, 0.2945], ["O", "4e", 0.4976, 0.069, 0.6628], ["F", "4e", 0.0427, 0.5984, 0.9623]], "relaxed_in": "r²SCAN", "starting_structure": "a calculated one from the Materials Project"}, "ground_state": {"method": "r²SCAN", "program": "our DFT code", "energy_above_hull_meV_per_atom": 0, "magnetic_order_without_4f_moments": "none"}, "notes_on_the_results": {"notes": ["VASP then ran HSE06 on six of the defect's structures and on the perfect cell, with the atoms held. Those are the states that were stable in r²SCAN or might become so, and the hybrid hasn't tested any other charge. The valence-band top is the perfect cell's highest level, moved by r²SCAN's step from its k-point to the true top, and the gap of 5.2 eV is HSE06's by our DFT code. The 4f electrons of Er are held in the core, so any band edge, level or trapping that they would bring is left out.", "As the Fermi level rises through the gap, the defect's charge goes from +2 to +1, then −1, then −3. (+2/+1) lies 0.59 eV above the valence-band top and 4.65 eV below the conduction-band bottom. (+1/−1) lies 1.87 eV above the valence-band top and 3.37 eV below the conduction-band bottom. It takes more than one electron at once (negative U), and there the charge 0 lies 0.26 eV higher. (−1/−3) lies 2.10 eV above the valence-band top and 3.14 eV below the conduction-band bottom. It takes more than one electron at once (negative U), and there the charge −2 lies 0.39 eV higher.", "Counting from the valence-band top, the study from r²SCAN's energies, in the same gap, has (+2/+1) at 0.65 eV; (+1/−1) at 1.74 eV; (−1/−2) unsettled at 1.75 eV; (−2/−3) at 2.33 eV. That study's energy at a charge of −2 isn't plain r²SCAN's, whose self-interaction tends to spread a carrier. The trapped hole's energy is taken from its orbital, as calculated in the same structure without that carrier.", "At a charge of −3, its 2 nearest F (at first 2.19 to 2.26 Å away) move by 0.1 to 0.4 Å outwards, and its 6 nearest O (at first 2.27 to 2.38 Å away) move about 0.15 Å outwards. At a charge of −1, its 2 nearest F (at first 2.19 to 2.26 Å away) move about 0.2 Å outwards, and its 6 nearest O (at first 2.27 to 2.38 Å away) move by up to 0.2 Å outwards and 0.2 Å inwards, and two O have formed a bond of 1.46 Å. At a charge of +1, one O atom nearby moves 2.1 Å, into the empty site, and then has 2 O at 1.38 to 1.48 Å, while one other O atom moves 1.3 Å towards the site. At a charge of +2, with one unpaired electron and 73% of the atoms' spin on two O, one O atom nearby moves 2.2 Å, into the empty site, and then has 2 O at 1.32 to 1.41 Å, while one other O atom moves 1.4 Å towards the site.", "At a charge of +2, HSE06 leaves a force of 2.0 eV/Å, net of any in the perfect cell, on an atom, so that state might gain up to some tenths of an eV by relaxing. With self-interaction taken out, the study in r²SCAN traps a hole 2.33 eV from the valence-band top, at a charge of −2. Methods can differ by half an eV or more on such a carrier, even on one structure.", "At a charge of +3 and +1 at least one starting structure didn't settle, or rearranged the whole cell, and is left out. At a charge of −1 or above, the vacancy's holes can bond the anions around it in many ways. So further starting structures brought those anions together, or moved one towards the empty site. The most promising new structures, if any, were also relaxed in r²SCAN, and count where it finds them clearly lower. A still lower one isn't ruled out.", "In the study in r²SCAN, the last hole at a charge of +2 is bound hardly more deeply, if at all, than one that traps itself in the perfect crystal, which gains 0.66 eV with its self-interaction avoided. So it may belong or pass to the host, and that charge may not be stable. In such a compound of Mo, HSE06's gap may be too wide as well as too narrow, and the levels' depths err with it."]}, "run_times": {"this_property": ["Our DFT code, r²SCAN single point (28 atoms, 24 k-points): 15 s on 4 vCPUs (AMD EPYC).", "Our DFT code, HSE06 single point with band energies (28 atoms, 18 k-points, bands at 3 k-points): 3.5 min on 16 vCPUs (AMD EPYC).", "Our DFT code, r²SCAN single point with band energies (28 atoms, 48 k-points, bands at 4 k-points): 10 s on 16 vCPUs (AMD EPYC).", "Our DFT code, r²SCAN DFPT Γ-point phonons, permittivity and Born charges with their ground state (28 atoms, 24 k-points): 32 min on 16 vCPUs (Intel Xeon).", "pydefect, finite-size charge corrections, 86 runs: 2 to 3 s each on 4 vCPUs, summing to 3.5 min.", "Its runs, timed or not, include those on the perfect crystal, and the semilocal search for the defect's structures."]}}